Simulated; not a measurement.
{"formula": "Sr3SnO", "space_group": "Pm-3m", "property": "point defect", "of": {"defect": "interstitial Sn"}, "method": {"name": "HSE06 supercell at one k-point, with the atoms held where r²SCAN+rVV10 left them after a search in PBEsol, and corrected for its size", "program": "VASP 6.6.1, with our DFT code for the band gap and the permittivities, our DFT code for the step to the valence-band top, our DFT code for the search for higher spins, and pydefect 0.10.1 for the correction", "known_error": "This sort of defect wasn't checked systematically, but donors' levels deeper than 0.1 eV were 0.3 eV from measured ones on average, and anion vacancies' 0.5 eV; those tests had no host whose gap r²SCAN closes. Any check of this hybrid's levels against measurement, here or in the notes, used r²SCAN's step from the supercell's highest filled level to the valence-band top. None was repeated with the hybrid's own step, which is used here. That step is calculated in our DFT code, and is taken to be the same in VASP."}, "notes": ["The values leave out spin–orbit coupling."], "caution": "Some of these results are doubtful; see the notes after them.", "structure": {"cell": {"a": 5.121}, "sites": [["Sr", "3c", 0, 0.5, 0.5], ["Sn", "1a", 0, 0, 0], ["O", "1b", 0.5, 0.5, 0.5]], "relaxed_in": "r²SCAN+rVV10", "starting_structure": "a calculated one from the Materials Project"}, "values": {"host_band_gap_eV": 0.16, "stable_charges": [0, -1, -2], "further_charges_may_be_stable": true, "transition_levels": [{"charges": "0/-1", "above_valence_band_eV": null, "below_conduction_band_eV": null}, {"charges": "-1/-2", "above_valence_band_eV": 0.1, "below_conduction_band_eV": 0.06}]}, "ground_state": {"method": "r²SCAN+rVV10", "program": "our DFT code", "energy_above_hull_meV_per_atom": 0, "magnetic_order": "none"}, "notes_on_the_results": {"notes": ["Charges from +4 to −2 were calculated, in a supercell of 50 atoms whose images lie 11.5 Å apart. There, at one mean-value k-point, away from Γ, VASP relaxed 42 defect structures with PBEsol, and then, with r²SCAN+rVV10, the best at each charge that the defect held. A relaxation stops, often at its first step in the second functional, once it is predicted to gain under 4 meV more in the first or 8 meV in the second, and that gain is counted. One that runs out of steps may have up to 50 meV left. The size correction (after Kumagai and Oba) uses a static permittivity of 47, from our DFT code's perturbation theory with r²SCAN. That functional gives this crystal next to no gap, so the permittivity is a rough one, from a coarse k-mesh that avoids the points of high symmetry.", "VASP then ran HSE06 on five of the defect's structures and on the perfect cell, with the atoms held. Those are the states that were stable in r²SCAN or might become so, and the hybrid hasn't tested any other charge. The valence-band top is the perfect cell's highest level, moved by HSE06's own step from its k-point to the true top, and the gap of 0.2 eV is HSE06's by our DFT code. The step from the perfect cell's highest filled level to the valence-band top is 0.66 eV, by two HSE06 runs in our DFT code on r²SCAN+rVV10's structures: the perfect supercell at its one k-point, and the crystal's own cell on a k-mesh. Having only one k-point shifts that level, usually downwards through the exact exchange, and counting the step from it cancels that error.", "As the Fermi level rises through the gap, the defect's charge goes from 0 to −1, then −2. (0/−1) isn't settled: at a charge of 0, a further hole may well be held like the one before it, but this method can't show by how much. (−1/−2) lies 0.10 eV above the valence-band top and 0.06 eV below the conduction-band bottom. It isn't known whether the defect can turn positive.", "Counting from the valence-band top, the study from r²SCAN+rVV10's energies, in the same gap, has (0/−1) not settled; (−1/−2) at 0.15 eV.", "At a charge of −1, with one unpaired electron and 56% of the atoms' spin on two Sn, it has 1 Sn at 2.66 Å and 4 Sr at 3.06 to 3.14 Å, and one Sn atom has moved 1.3 Å away from it. At a charge of −2, it has 1 Sn at 2.67 Å and 4 Sr at 3.10 Å, and one Sn atom has moved 1.3 Å away from it.", "Where a closed shell's last filled and first empty orbitals lay close in energy and were at least partly localised, our DFT code relaxed it in r²SCAN+rVV10 both without spin and as a triplet. For the charge of 0, where they lay 0.31 eV apart, the triplet was then relaxed in VASP too, and there it lies 0.24 eV lower than the closed shell once the spread carriers have moved with the band edges (no higher or lower before), and so takes its place. So the spin at 0 is unsure in r²SCAN+rVV10. Our DFT code then ran HSE06 on both spins, each held at its own structure in r²SCAN+rVV10. In HSE06 the triplet at 0 is 0.04 eV higher than the closed shell. That is too near for HSE06 to settle the spin. No state with opposed spins and no net moment was sought.", "That near the conduction-band bottom, and at so high a charge, (−1/−2) may not lie in the gap at all, given the error of the correction for the cell's size.", "These further numbers aren't settled. By HSE06's own states, at +1, 0, −1 and −2, (0/−1) lies 0.14 eV inside the valence band.", "Each charge's spin was chosen in PBEsol, unless a triplet was run as above, and at a k-point that splits degenerate levels, so a higher one may be the true one. Only its likeliest places were calculated, so a lower one may have been missed. Only the nearest neighbours are listed, so longer bonds may be left out.", "The remaining notes are on the crystal's structure and ground state.", "The ground state's bands, in r²SCAN+rVV10, touch or overlap only slightly, and that functional can close a real gap."]}, "run_times": {"this_property": ["Our DFT code, r²SCAN single point, 2 runs (5 atoms): 6 s (5×5×5 k-mesh) and 9 s (686 k-points) on 4 vCPUs (AMD EPYC).", "Our DFT code, r²SCAN single point with band energies, 4 runs (5 atoms): from 5 s (128 k-points, bands at 4 k-points) to 22 s (500 k-points, bands at 204 k-points) on 4 vCPUs (AMD EPYC), summing to 47 s.", "Our DFT code, HSE06 single point (5 atoms, 108 k-points): 8 s on 16 vCPUs (AMD EPYC).", "Our DFT code, HSE06 single point with band energies, 3 runs (5 atoms, 108 k-points, bands at 2 k-points): 16 to 23 s each on 16 vCPUs (AMD EPYC), summing to 59 s.", "Our DFT code, r²SCAN DFPT permittivity and Born charges with their ground state (5 atoms, 54 k-points): 31 s on 4 vCPUs (AMD EPYC).", "Our DFT code, r²SCAN DFPT Γ-point phonons with their ground state (5 atoms, 54 k-points): 1.8 min on 4 vCPUs (AMD EPYC).", "pydefect, finite-size charge corrections, 54 runs: 1 to 4 s each on 4 vCPUs, summing to 2.0 min.", "Our DFT code, r²SCAN+rVV10 relaxation of a supercell's atoms, to compare its spins, 2 runs (51 atoms, 1 k-point): 49 s (2 steps) and 4.3 min (spin-polarised, 5 steps) on 4 vCPUs (Intel Xeon).", "Our DFT code, HSE06 single point of a supercell, to compare its spins, 2 runs (51 atoms, 1 k-point): 3.1 min and 5.2 min (spin-polarised) on 4 vCPUs (Intel Xeon).", "Our DFT code, HSE06 single point of the perfect supercell for the step to the valence-band top (50 atoms, 1 k-point): 41 s on 16 vCPUs (Intel Xeon).", "Our DFT code, HSE06 single point with band edges for the step to the valence-band top (5 atoms, 125 k-points): 18 s on 16 vCPUs (Intel Xeon).", "Its runs, timed or not, include those on the perfect crystal, and the semilocal search for the defect's structures."]}}